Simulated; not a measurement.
{"formula": "V3(PO4)4", "space_group": "P2_1/c", "property": "electric field gradients and quadrupole couplings", "method": {"name": "r²SCAN+U (U = 1 eV on V)", "program": "dft", "known_error": "In our tests on 74 crystals, none a known magnet or with a U, 83 quadrupole couplings lay typically 10% from the measured ones, but small ones can be far off, and in four salts with nearly degenerate d orbitals Fe's Mössbauer splittings were mostly 1.6 to 3 times too large."}, "notes": ["The gradients are for atoms at rest. Vzz is the tensor's principal value of largest size. A coupling is the size of eQVzz/h, for the isotope's tabulated quadrupole moment Q (Stone, IAEA, INDC(NDS)-0833, 2021). A site's number counts its element's sites in the structure's order.", "The gradients are those of the magnetic state, whose order, uneven filling of the orbitals or slight distortion can give a site a gradient or an asymmetry that the structure's symmetry forbids. Where it makes a site's atoms differ, the largest is given. An NQR line leaves out the hyperfine field of that order, which would split it.", "The remaining notes are on the crystal's structure and ground state.", "r²SCAN+U can choose the wrong magnetic order, or give one to a crystal that really has none.", "A U can give moments to a compound with one d electron that really has none, as it does the metal SrVO₃, and VO₂, whose ions really pair."], "caution": "Some of these results are doubtful; see the notes after them.", "structure": {"cell": {"a": 8.216, "b": 5.053, "c": 15.248, "beta": 114.4}, "sites": [["V", "2a", 0, 0, 0], ["V", "4e", 0.3197, 0.1026, 0.3028], ["P", "4e", 0.0312, 0.5027, 0.1461], ["P", "4e", 0.4289, 0.074, 0.1184], ["O", "4e", 0.0285, 0.7034, 0.935], ["O", "4e", 0.0633, 0.7241, 0.6146], ["O", "4e", 0.1247, 0.0157, 0.3208], ["O", "4e", 0.1987, 0.0836, 0.7318], ["O", "4e", 0.2467, 0.0999, 0.0351], ["O", "4e", 0.41, 0.0415, 0.2153], ["O", "4e", 0.4528, 0.6934, 0.8768], ["O", "4e", 0.4844, 0.1866, 0.8949]], "relaxed_in": "r²SCAN+U (U = 1 eV on V)", "starting_structure": "a calculated one from the Materials Project"}, "values": {"sites": {"V1": {"Vzz_1e21_V_per_m2": 7.76, "asymmetry": 0.53, "Vzz_axis": "at 19° to its shortest bond (to O)", "isotope": "51V", "quadrupole_coupling_size_MHz": 9.76, "highest_NQR_line_MHz": 2.03}, "V2": {"Vzz_1e21_V_per_m2": -5.74, "asymmetry": 0.7, "Vzz_axis": "towards a neighbouring O", "isotope": "51V", "quadrupole_coupling_size_MHz": 7.21, "highest_NQR_line_MHz": 1.47}, "P1": {"Vzz_1e21_V_per_m2": -2.54, "asymmetry": 0.85}, "P2": {"Vzz_1e21_V_per_m2": 3.14, "asymmetry": 0.86}, "O1": {"Vzz_1e21_V_per_m2": 9.97, "asymmetry": 0.05, "isotope": "17O", "quadrupole_coupling_size_MHz": 6.17, "highest_NQR_line_MHz": 1.85}, "O2": {"Vzz_1e21_V_per_m2": 10.1, "asymmetry": 0.25, "isotope": "17O", "quadrupole_coupling_size_MHz": 6.27, "highest_NQR_line_MHz": 1.86}, "O3": {"Vzz_1e21_V_per_m2": 10.1, "asymmetry": 0.15, "isotope": "17O", "quadrupole_coupling_size_MHz": 6.28, "highest_NQR_line_MHz": 1.88}, "O4": {"Vzz_1e21_V_per_m2": 9.82, "asymmetry": 0.11, "isotope": "17O", "quadrupole_coupling_size_MHz": 6.08, "highest_NQR_line_MHz": 1.82}, "O5": {"Vzz_1e21_V_per_m2": 9.66, "asymmetry": 0.05, "isotope": "17O", "quadrupole_coupling_size_MHz": 5.98, "highest_NQR_line_MHz": 1.79}, "O6": {"Vzz_1e21_V_per_m2": 10.2, "asymmetry": 0.2, "isotope": "17O", "quadrupole_coupling_size_MHz": 6.32, "highest_NQR_line_MHz": 1.88}, "O7": {"Vzz_1e21_V_per_m2": 10.0, "asymmetry": 0.32, "isotope": "17O", "quadrupole_coupling_size_MHz": 6.22, "highest_NQR_line_MHz": 1.83}, "O8": {"Vzz_1e21_V_per_m2": 9.33, "asymmetry": 0.55, "isotope": "17O", "quadrupole_coupling_size_MHz": 5.77, "highest_NQR_line_MHz": 1.65}}}, "ground_state": {"method": "r²SCAN+U", "program": "dft", "energy_above_hull_meV_per_atom": 23, "magnetic_order": "ferromagnetic"}, "notes_on_the_results": {"notes": ["By Löwdin's projections, V1's d orbitals hold 3.02 electrons, and dxy + dx²−y² − (dxz + dyz)/2 − dz² is +0.60, with z along the axis of Vzz; V2's d orbitals hold 3.07 electrons, and dxy + dx²−y² − (dxz + dyz)/2 − dz² is −0.30, with z along the axis of Vzz. These counts move charge from anions to cations, so they compare only between sites with like neighbours, and to about 0.03 electron. A positive imbalance makes Vzz more positive, but uneven p orbitals, which aren't counted, often outweigh it.", "Where the asymmetry is near 1, Vzz's sign and axis say little.", "The remaining notes are on the crystal's structure and ground state.", "The electrons with a U may settle in several states, and this is the lowest that a search found in this cell."]}, "run_times": {"this_property": ["r²SCAN+U single point with electric field gradients (46 atoms, 80 k-points, spin-polarised): 79 s on 16 vCPUs (AMD EPYC).", "r²SCAN+U single point (46 atoms, 80 k-points, spin-polarised): 1.7 min on 16 vCPUs (AMD EPYC).", "Together these used 49 vCPU-minutes."]}}